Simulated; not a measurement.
{"formula": "CaBi2O4", "space_group": "C2/c", "property": "point defect", "of": {"defect": "Sn on Bi's site", "site": ["Bi", "8f", 0.0844, 0.26, 0.9888]}, "method": {"name": "DD-RSH-CAM supercell at one k-point, with the atoms held where r²SCAN left them after a search in PBEsol, and corrected for its size", "program": "VASP 6.6.1, with our DFT code for the band gap and the permittivities, and pydefect 0.10.1 for the correction", "known_error": "Seventeen donors' levels were 0.19 eV from measured ones on average, but the six deeper than 0.1 eV were 0.4 off and the worst 1.7."}, "notes": ["VASP then ran DD-RSH-CAM on four of the defect's structures and on the perfect cell, with the atoms held. Those are the states that were stable in r²SCAN or might become so, and the hybrid hasn't tested any other charge. The valence-band top is the perfect cell's highest level, moved by r²SCAN's step from its k-point to the true top, and the gap of 4.6 eV is DD-RSH-CAM's by our DFT code. These values leave out spin–orbit coupling, which narrows the ground state's gap by 0.12 eV. DD-RSH-CAM's share of exact exchange falls from 100% at short range to 22% at long range, which is the inverse of the crystal's electronic permittivity, and is half way between at 0.4 Å.", "Only the nearest neighbours are listed, so longer bonds may be left out.", "The remaining notes are on the crystal's structure and ground state.", "With spin–orbit coupling a gap in r²SCAN is usually too narrow, so it needn't be nearer the real one than the gap without."], "caution": "Some of these results are doubtful; see the notes after them.", "structure": {"cell": {"a": 16.814, "b": 11.64, "c": 12.342, "beta": 125.02}, "sites": [["Ca", "8f", 0.0469, 0.1007, 0.4188], ["Ca", "8f", 0.2066, 0.2129, 0.3365], ["Bi", "8f", 0.0624, 0.4065, 0.4395], ["Bi", "8f", 0.0844, 0.26, 0.9888], ["Bi", "8f", 0.1472, 0.0976, 0.7683], ["Bi", "8f", 0.1911, 0.4618, 0.7844], ["O", "8f", 0.004, 0.1069, 0.9242], ["O", "8f", 0.0597, 0.3657, 0.6054], ["O", "8f", 0.0644, 0.2834, 0.1392], ["O", "8f", 0.1019, 0.062, 0.2844], ["O", "8f", 0.1452, 0.2722, 0.4532], ["O", "8f", 0.1873, 0.0826, 0.6356], ["O", "8f", 0.2002, 0.4899, 0.6216], ["O", "8f", 0.2239, 0.1844, 0.1595]], "relaxed_in": "r²SCAN", "starting_structure": "a calculated one from the Materials Project"}, "values": {"host_band_gap_eV": 4.57, "stable_charges": [1, 0, -1], "transition_levels": [{"charges": "+1/0", "above_valence_band_eV": 2.45, "below_conduction_band_eV": 2.12}, {"charges": "0/-1", "above_valence_band_eV": 2.67, "below_conduction_band_eV": 1.91}]}, "ground_state": {"method": "r²SCAN", "program": "our DFT code", "energy_above_hull_meV_per_atom": 0, "magnetic_order": "none"}, "notes_on_the_results": {"notes": ["Charges from +1 to −1 were calculated, in a supercell of 56 atoms whose images lie 10.2 Å apart. There, at one mean-value k-point, away from Γ, VASP relaxed nine defect structures with PBEsol, and then, with r²SCAN, the best at each charge that the defect held. A relaxation stops, often at its first step in the second functional, once it is predicted to gain under 4 meV more in the first or 8 meV in the second, and that gain is counted. One that runs out of steps may have up to 50 meV left. The size correction (after Kumagai and Oba) uses a static permittivity of 8 to 23 by axis. Of three sites it is on the one that is lowest at a charge of −1, by 0.04 and 0.24 eV in PBEsol. Its other charges were started only there, and on another site its levels may differ. Of the four sites that Bi has, only three were calculated.", "As the Fermi level rises through the gap, the defect's charge goes from +1 to 0, then −1. (+1/0) lies 2.45 eV above the valence-band top and 2.12 eV below the conduction-band bottom. (0/−1) lies 2.67 eV above the valence-band top and 1.91 eV below the conduction-band bottom.", "Counting from the valence-band top, the study from r²SCAN's energies, in HSE06's gap of 3.7 eV, has (+1/0) unsettled at 1.57 eV; (0/−1) at 1.81 eV. That puts (0/−1) 1.86 eV below HSE06's conduction-band bottom. That study's energy at a charge of 0 isn't plain r²SCAN's, whose self-interaction tends to spread a carrier. The trapped hole's energy is taken from its orbital, as calculated in the same structure without that carrier.", "At a charge of −1, it has 4 O at 2.10 to 2.41 Å, where Bi had 4 O at 2.09 to 2.35 Å. At a charge of 0, with one unpaired electron and 58% of the atoms' spin on one Sn and one O, it has 4 O at 2.02 to 2.23 Å, where Bi had 4 O at 2.09 to 2.35 Å. At a charge of +1, it has 4 O at 1.96 to 2.02 Å, where Bi had 4 O at 2.09 to 2.35 Å, and lies 0.5 Å off the site.", "At a charge of 0, DD-RSH-CAM leaves a force of 1.2 eV/Å, net of any in the perfect cell, on an atom, so that state might gain up to some tenths of an eV by relaxing. With self-interaction taken out, the study in r²SCAN traps a hole 1.81 eV from the valence-band top, at a charge of 0. Methods can differ by half an eV or more on such a carrier, even on one structure.", "The charge 0 is stable by only 0.11 eV, which is within this method's error, so it may not be stable at all. In our tests on nine oxides of Zn, Cd or main-group metals, DD-RSH-CAM's gap was always wider than the measured one, by 0.7 eV on average. So this gap may be too wide, and levels may lie nearer one edge or both than is given.", "The remaining notes are on the crystal's structure and ground state.", "Learned potentials relaxed some other structures of this formula and put them higher, and DFT didn't calculate them, so one may still be lower.", "The ground state's band edges weren't searched for again with spin–orbit coupling, so its gap with that may be too wide.", "Without spin–orbit coupling, a wide gap in r²SCAN of an oxide of Bi is typically within about 10% of the measured edge of absorption."]}, "run_times": {"this_property": ["Our DFT code, r²SCAN DFPT permittivity and Born charges with their ground state (56 atoms, 12 k-points, further k-points of its own for the field's response): 97 s on 16 vCPUs (AMD EPYC).", "Our DFT code, RPA@r²SCAN dielectric matrix at one q-point with its ground state (56 atoms, 1 k-point, 4,126 empty bands, 100 eV screening cutoff): 5.3 min on 16 vCPUs (AMD EPYC).", "Our DFT code, DD-RSH-CAM single point (56 atoms, 9 k-points): 5.2 min on 32 vCPUs (AMD EPYC).", "Our DFT code, DD-RSH-CAM's screened stand-in single point with band energies (56 atoms, 9 k-points, bands at 1 k-point): 5.7 min on 32 vCPUs (AMD EPYC).", "Our DFT code, r²SCAN single point (56 atoms, 12 k-points): 10 s on 16 vCPUs (AMD EPYC).", "Our DFT code, HSE06 single point with band energies (56 atoms, 9 k-points, bands at 1 k-point): 4.9 min on 32 vCPUs (AMD EPYC).", "Our DFT code, r²SCAN single point with band energies (56 atoms, 3×3×3 k-mesh, bands at 4 k-points): 23 s on 16 vCPUs (AMD EPYC).", "Our DFT code, r²SCAN DFPT Γ-point phonons, permittivity and Born charges with their ground state (56 atoms, 12 k-points, further k-points of its own for the field's response): 6.2 min on 16 vCPUs (AMD EPYC).", "pydefect, finite-size charge corrections, 17 runs: 2 to 4 s each on 4 vCPUs, summing to 41 s.", "Its runs, timed or not, include those on the perfect crystal, and the semilocal search for the defect's structures."]}}